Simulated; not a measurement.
{"formula": "VMo2S4", "space_group": "C2/m", "property": "electric field gradients and quadrupole couplings", "method": {"name": "r²SCAN", "program": "dft", "known_error": "In our tests on 74 crystals, none a known magnet or with a U, 83 quadrupole couplings lay typically 10% from the measured ones, but small ones can be far off, and in four salts with nearly degenerate d orbitals Fe's Mössbauer splittings were mostly 1.6 to 3 times too large."}, "notes": ["The gradients are for atoms at rest. Vzz is the tensor's principal value of largest size. A coupling is the size of eQVzz/h, for the isotope's tabulated quadrupole moment Q (Stone, IAEA, INDC(NDS)-0833, 2021). A site's number counts its element's sites in the structure's order.", "The gradients are those of the magnetic state, whose order, uneven filling of the orbitals or slight distortion can give a site a gradient or an asymmetry that the structure's symmetry forbids. Where it makes a site's atoms differ, the largest is given. An NQR line leaves out the hyperfine field of that order, which would split it.", "The remaining notes are on the crystal's structure and ground state.", "r²SCAN can choose the wrong magnetic order, or give one to a crystal that really has none."], "caution": "The crystal's structure or ground state is in some doubt; see the notes after the results.", "values": {"sites": {"V": {"Vzz_1e21_V_per_m2": -1.44, "asymmetry": 0.21, "Vzz_axis": "at 39° to its shortest bond (to S)", "isotope": "51V", "quadrupole_coupling_size_MHz": 1.82, "highest_NQR_line_MHz": 0.388}, "Mo": {"Vzz_1e21_V_per_m2": 3.67, "asymmetry": 0.24, "isotope": "95Mo", "quadrupole_coupling_size_MHz": 1.95, "highest_NQR_line_MHz": 0.579}, "S1": {"Vzz_1e21_V_per_m2": -2.12, "asymmetry": 0.73, "isotope": "33S", "quadrupole_coupling_size_MHz": 3.56, "highest_NQR_line_MHz": 1.93}, "S2": {"Vzz_1e21_V_per_m2": 2.01, "asymmetry": 0.64, "isotope": "33S", "quadrupole_coupling_size_MHz": 3.37, "highest_NQR_line_MHz": 1.8}}}, "structure": {"cell": {"a": 13.026, "b": 3.256, "c": 5.961, "beta": 113.73}, "sites": [["V", "2a", 0, 0, 0], ["Mo", "4i", 0.2571, 0, 0.3154], ["S", "4i", 0.1087, 0, 0.4483], ["S", "4i", 0.3616, 0, 0.0229]], "relaxed_in": "r²SCAN", "starting_structure": "a measured one from the Crystallography Open Database"}, "ground_state": {"method": "r²SCAN", "program": "dft", "energy_above_hull_meV_per_atom": 21, "magnetic_order": "antiferromagnetic"}, "notes_on_the_results": {"notes": ["By Löwdin's projections, V's d orbitals hold 3.84 electrons, and dxy + dx²−y² − (dxz + dyz)/2 − dz² is −0.03, with z along the axis of Vzz. These counts move charge from anions to cations, so they compare only between sites with like neighbours, and to about 0.03 electron. A positive imbalance makes Vzz more positive, but uneven p orbitals, which aren't counted, often outweigh it.", "The remaining notes are on the crystal's structure and ground state.", "In its magnetic order, a distortion strains the crystal by up to 0.2%, which is averaged out in the structure that is given.", "Calculated moments can open a gap as narrow as this crystal's in one that is really a metal, as r²SCAN's do in TaSe₂, though a real gap may also be wider."]}, "run_times": {"this_property": ["r²SCAN single point with electric field gradients (14 atoms, 210 k-points, spin-polarised): 18 s on 16 vCPUs (AMD EPYC).", "r²SCAN single point (14 atoms, 210 k-points, spin-polarised): 19 s on 16 vCPUs (AMD EPYC).", "Together these used 9.9 vCPU-minutes."]}}